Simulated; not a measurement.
{"material": "amorphous Si₇₆H₂₄ at 2.240 g/cm³", "nominal_atomic_percent": {"H": 24.0, "Si": 76.0}, "how_its_cells_were_made": "Learned potentials (NEPs) cooled 6 melts of about 118 atoms (starting temperature 1800 to 2100 K) at 4.1 to 70 K/ps, at the stated density. Of several coolings of each, the amorphous one of lowest energy was annealed by the learned potential PET-MAD. The amorphous ones were 6 from NEP89. VASP, in r²SCAN+rVV10 without spin, then relaxed each glass's atoms at 0 K. Springs hindered gas molecules from forming while it was hot. The density is an input. So fast a quench leaves far more dangling bonds than a real film has, and the composition may really crystallise or unmix.", "cell": "Number 3 of 6. One cell's values scatter about the glass's.", "atoms_in_the_cell": {"H": 28, "Si": 89}, "structure": {"method": "A learned potential's quench, last relaxed in r²SCAN+rVV10 by our DFT code.", "cubic_cell_side_angstrom": 12.329, "positions_angstrom": {"H": [[4.36, 3.18, 7.84], [1.32, 10.37, 0.92], [6.57, 5.75, 11.26], [4.08, 6.46, 5.92], [2.21, 1.41, 5.08], [2.95, 9.49, 8.29], [2.56, 2.78, 8.7], [3.14, 5.49, 4.0], [5.94, 5.28, 9.3], [3.6, 1.38, 6.93], [9.43, 12.28, 10.66], [0.99, 7.21, 9.31], [1.23, 9.19, 7.47], [0.53, 5.37, 10.76], [2.12, 6.06, 6.58], [1.07, 2.53, 6.21], [4.5, 6.58, 9.33], [7.93, 6.77, 10.6], [3.33, 7.85, 5.66], [0.31, 3.48, 8.46], [2.4, 7.6, 10.53], [11.16, 2.68, 10.2], [3.84, 1.24, 10.2], [11.84, 7.5, 10.72], [5.27, 2.86, 10.17], [3.22, 3.75, 10.93], [3.49, 5.3, 12.32], [2.46, 11.63, 9.95]], "Si": [[12.13, 11.83, 11.11], [8.24, 4.28, 4.8], [3.31, 0.01, 7.43], [9.87, 0.03, 7.91], [7.16, 8.04, 10.42], [7.43, 9.53, 6.28], [12.29, 7.94, 4.91], [5.76, 10.91, 0.33], [0.23, 11.72, 5.72], [8.49, 11.67, 9.66], [11.66, 4.81, 5.4], [1.16, 2.32, 8.88], [5.8, 3.08, 7.48], [6.07, 4.3, 5.54], [6.35, 7.22, 3.46], [3.4, 8.05, 0.93], [7.12, 9.43, 3.93], [4.29, 12.01, 3.72], [2.8, 0.41, 10.88], [9.35, 6.39, 1.21], [7.34, 3.97, 1.43], [4.1, 9.58, 9.23], [8.6, 2.19, 5.67], [11.67, 6.66, 1.37], [9.54, 3.21, 0.85], [2.33, 4.98, 2.86], [5.87, 5.09, 0.05], [12.32, 5.06, 3.16], [6.49, 8.69, 0.21], [4.59, 3.38, 11.39], [8.0, 5.58, 2.92], [8.59, 8.54, 1.11], [7.86, 0.53, 2.56], [9.31, 9.25, 3.18], [11.25, 10.46, 2.47], [10.85, 9.08, 8.41], [5.49, 6.45, 5.5], [5.39, 7.72, 8.98], [1.06, 10.0, 11.82], [8.22, 3.41, 10.42], [10.54, 11.54, 0.43], [7.16, 1.79, 11.69], [3.2, 1.7, 4.02], [9.44, 0.62, 4.23], [10.38, 5.69, 9.48], [11.81, 8.32, 11.96], [4.24, 10.99, 5.77], [0.84, 1.59, 11.06], [9.71, 9.34, 6.39], [0.28, 8.47, 2.66], [0.65, 6.33, 6.45], [11.71, 11.26, 8.9], [3.71, 12.06, 0.53], [1.02, 0.21, 7.78], [9.49, 5.02, 11.62], [5.06, 11.66, 8.87], [2.66, 2.82, 2.08], [2.51, 9.12, 2.75], [1.03, 9.61, 6.05], [8.96, 9.4, 9.76], [6.25, 11.22, 2.65], [9.86, 9.54, 11.88], [3.07, 9.15, 5.04], [0.52, 5.17, 12.23], [11.51, 1.55, 3.72], [10.02, 7.71, 4.8], [2.46, 6.0, 0.79], [7.05, 4.45, 8.78], [0.46, 11.98, 3.41], [0.78, 2.93, 0.63], [6.25, 11.39, 6.9], [10.23, 2.21, 7.3], [10.23, 11.46, 5.81], [6.26, 2.21, 2.4], [8.97, 0.94, 0.59], [6.51, 1.29, 6.2], [9.59, 5.71, 5.9], [6.79, 7.47, 7.16], [2.51, 11.38, 2.4], [10.22, 3.37, 9.27], [6.45, 12.17, 10.69], [11.97, 2.57, 5.78], [11.41, 3.18, 2.15], [8.57, 6.03, 7.95], [12.07, 7.04, 8.51], [2.94, 8.87, 11.12], [4.52, 1.94, 0.89], [5.3, 2.44, 4.49], [5.38, 7.01, 1.35]]}}, "density": {"method": "It's an input.", "g_per_cm3": 2.24}, "pressure": {"method": "The static pressure at that density, in r²SCAN+rVV10 by our DFT code.", "known_error": "It was within 1.5 GPa of VASP's in 19 films. It depends on the quench, and isn't a prediction of a deposited film's stress.", "gpa": 5.4}, "thermal_conductivity": {"method": "Calculated by the harmonic theory of Allen and Feldman, in r²SCAN+rVV10 without spin, by our plane-wave PAW DFT code. That relaxed the cell's atoms again at its volume, to 0.003 eV/Å, and found its force constants by perturbation theory, at 500 eV and the k-point (¼, ¼, ¼). They were interpolated to 4×4×4 wavevectors. The long-ranged forces of the Born charges are left out in this cell, where the filled and empty levels at that k-point, which may be a defect's, lie within 0.5 eV, and the levels there are smeared by 0.05 eV. A mode's diffusivity sums its couplings to the others by the heat flux, and we gave that sum's delta function a Gaussian's standard deviation of 1.2 meV, which is four spacings of the lower half of the modes. The modes have Bose–Einstein statistics, and the structure is frozen at every temperature. Anharmonicity, the long free paths of sound waves, any electrons' heat and a film's interfaces are left out.", "known_error": "It failed its check, and can read far too low. For 17 films of silicon nitride, silicon and carbon at room temperature, it gave a median 0.7 of the measured value, and 0.4 to 1.0 for eight in ten. It told them apart no better than one constant does. Hydrogenated silicon came out at a third of the measured value, and a bulk diamond-like carbon at under a tenth. Three carbon films read 0.8 to 1.5 at room temperature, and 0.4 to 0.9 at 100 K.", "at_300_k_w_per_m_k": 0.582, "along_x_y_and_z_at_300_k_w_per_m_k": [0.534, 0.584, 0.628], "by_temperature_w_per_m_k": {"100 K": 0.354, "150 K": 0.455, "200 K": 0.517, "250 K": 0.556, "300 K": 0.582, "400 K": 0.612, "500 K": 0.627, "600 K": 0.636}}, "run_times": ["r²SCAN+rVV10 relaxation, perturbation theory and Allen–Feldman sums in our DFT code (117 atoms): 1,561 s on 16 vCPUs (AMD EPYC)."]}